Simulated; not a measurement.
{"formula": "Ni0.25Fe0.75MoO4", "space_group": "P2/c", "property": "random alloy", "of": {"alloy": "Ni1-xFexMoO4", "x": 0.75}, "method": {"name": "r²SCAN+U (U = 2.5 eV on Fe, 2.4 eV on Ni and 2.7 eV on Mo) on a special quasirandom cell of 96 atoms, at 0 K and without the entropy of mixing; the gap is HSE06's without spin–orbit coupling, from that cell's highest filled level to its lowest empty one", "program": "The DFT code, and icet 4.0 for the arrangement", "known_error": "In our tests on 44 magnetic insulators of 3d metals, HSE06 missed the measured gap, mostly an edge of absorption, by 0.7 eV on average, and was usually too wide."}, "notes": ["The gap is that of one small arrangement, whose outermost levels may lie on a few atoms, so it can differ in a larger cell.", "In our tests two codes' mixing energies differed by up to 1.3 meV per atom, which here would be 0.04 eV in the interaction parameter.", "r²SCAN+U can choose the wrong magnetic order for an end member, or give one to a crystal that really has none.", "The cell holds only 4 Ni atoms, so it is a rough stand-in for a random alloy.", "The distances are means over each shared site's 6 nearest atoms.", "The formation energy is relative to Fe's fitted energy, Ni's fitted energy, Mo's fitted energy and O₂'s fitted energy."], "values": {"band_gap_eV": 1.57, "mixing_energy_meV_per_atom": 0.1, "interaction_parameter_eV_per_shared_site": 0.003, "formation_energy_eV_per_atom": -1.824, "net_spin_moment_μB_per_atom": 0.0, "mean_sizes_of_spin_moments_in_atomic_spheres_μB": {"Fe": 3.4, "Ni": 1.7}, "density_g_per_cm3": 5.45, "volume_Å3_per_atom": 10.99, "volume_above_vegards_law_percent": -0.3, "mean_nearest_neighbour_distances_Å": {"Ni–O": 2.07, "Fe–O": 2.11}}, "structure": {"cell": {"a": 4.697, "b": 5.712, "c": 4.914, "beta": 90.73}, "sites": [[{"Ni": 0.25, "Fe": 0.75}, "2e", 0, 0.1712, 0.25], ["Mo", "2f", 0.5, 0.6864, 0.25], ["O", "4g", 0.2451, 0.123, 0.899], ["O", "4g", 0.2839, 0.393, 0.4359]], "relaxed_in": "r²SCAN+U", "starting_structure": "one between the relaxed NiMoO4 and FeMoO4, both begun in the structure of NiMoO4, which is a calculated one from the Materials Project"}, "ground_state": {"method": "r²SCAN+U", "program": "dft", "energy_above_hull_meV_per_atom": 8}, "notes_on_the_results": {"notes": ["Among measured and predicted phases the hull is of Fe2Mo3O12 (Pbcn), NiMoO4 (P2/c), Fe2O3 (R-3c) and MoO2 (P4_2/mnm), and lies 8 meV per atom below the end members in this structure, from which the mixing energy is taken.", "The cell's spins were started in the antiferromagnetic order that was found for FeMoO4, with its ions' orbitals filled as in the end members. No other start was tried, so a lower state may exist, and a real alloy's spins may be disordered. The mixing energy is taken from each end member's own lowest state, which for NiMoO4 is antiferromagnetic.", "The structure is the supercell's average, in NiMoO4's symmetry, and the atoms lie up to 0.07 Å from its sites. A learned potential took the relaxation's first steps, and DFT finished it."]}, "run_times": {"this_property": ["r²SCAN+U single point, 14 runs: from 7 s (12 atoms, 72 k-points, light settings) to 2.0 min (24 atoms, 150 k-points, spin-polarised) on 4 vCPUs, summing to 5.0 min.", "r²SCAN+U single point, 7 runs (spin-polarised): from 7 s (24 atoms, 45 k-points, light settings) to 14 s (12 atoms, 300 k-points) on 16 vCPUs, summing to 65 s.", "r²SCAN+U relaxation (12 atoms, 72 k-points, spin-polarised, 7 steps): 22 s on 4 vCPUs (Intel Xeon 6975P-C).", "r²SCAN+U single point with band energies, 2 runs (24 atoms, 150 k-points, spin-polarised): 24 s (bands at 91 k-points) and 65 s (bands at 50 k-points) on 16 vCPUs.", "r²SCAN+U single point with band energies (24 atoms, 150 k-points, bands at 30 k-points, spin-polarised): 4 s on one H100 GPU.", "The learned potential PET-OMat, first guess at the structure, which DFT may not use (12 atoms): 8 s on 4 vCPUs (AMD EPYC).", "r²SCAN+U single point, 17 runs: from 7 s (12 atoms, 72 k-points, light settings) to 24 s (24 atoms, 32 k-points, spin-polarised, light settings) on 4 vCPUs (AMD EPYC), summing to 4.7 min.", "r²SCAN+U single point, 7 runs (spin-polarised): from 11 s (12 atoms, 300 k-points) to 21 s (24 atoms, 150 k-points) on 16 vCPUs (AMD EPYC), summing to 1.8 min.", "r²SCAN+U single point (96 atoms, 4×4×4 k-mesh, spin-polarised): 10 min on 32 vCPUs (AMD EPYC).", "r²SCAN+U search for the lowest filling of the orbitals, 2 runs (spin-polarised, light settings): 19 s (24 atoms, 12 k-points) and 2.7 min (12 atoms, 3×3×3 k-mesh) on 4 vCPUs (AMD EPYC).", "r²SCAN+U relaxation, 2 runs (spin-polarised, 7 steps): 12 s (12 atoms, 72 k-points) and 6.6 min (96 atoms, 8 k-points) on 16 vCPUs (AMD EPYC).", "r²SCAN+U single point with band energies, 3 runs (24 atoms, 150 k-points, spin-polarised): from 20 s (bands at 15 k-points) to 48 s (bands at 95 k-points) on 16 vCPUs (AMD EPYC), summing to 95 s.", "r²SCAN+U single point with band energies, 3 runs (96 atoms, 4×4×4 k-mesh, spin-polarised): from 12 min (bands at 30 k-points) to 14 min (bands at 41 k-points) on 32 vCPUs (AMD EPYC), summing to 40 min.", "The learned potential PET-OMat, relaxations of the shaken end members, with the choice of their supercell (96 atoms): 39 s on 4 vCPUs (Intel Xeon).", "icet and the learned potential PET-OMat, search for a special quasirandom structure, and its relaxation to start DFT from (96 atoms): 29 s on 4 vCPUs (Intel Xeon).", "r²SCAN+U relaxation, unconverged (96 atoms, 8 k-points, spin-polarised, 7 steps): 18 min on 16 vCPUs (AMD EPYC).", "HSE06 single point with band energies, 2 runs (96 atoms, 8 k-points, bands at 2 k-points, spin-polarised): 9.6 to 10 min each on 32 vCPUs (AMD EPYC).", "PBEsol+U single point (96 atoms, 8 k-points, spin-polarised): 88 s on 16 vCPUs (AMD EPYC).", "PBEsol+U search for the lowest filling of the orbitals, with its SCF unconverged (96 atoms, 8 k-points, spin-polarised, light settings): 14 min on 16 vCPUs (AMD EPYC).", "Together these used 50 vCPU-hours and 4 s of an H100.", "Its runs, timed or not, include those on its pure end members."]}}